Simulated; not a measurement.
{"formula": "C10H26Co3N4O20P4", "space_group": "P-1", "property": "effective masses", "method": {"name": "r²SCAN+U+rVV10 without spin–orbit coupling or phonons, as the bare bands' conductivity masses, averaged over each edge's carriers at 300 K", "program": "The DFT code and BoltzTraP2 26.3.1"}, "notes": ["A carrier's mass is the harmonic mean over directions.", "The distance to the next band is the least at one k-point, among the states within 0.1 eV of the edge.", "A density-of-states mass is that of one band with both spins which would hold as many carriers.", "The moments are held in their order, which a real crystal may have lost at 300 K. Another order, even of nearly the same energy, can halve or double a heavy mass.", "Values are capped at 50 mₑ. A heavier mass is only rough, and the interpolation's noise can make it far too light.", "These masses can depend strongly on the U, and with the same U two codes differed by a quarter in one of our tests. Real carriers in such a crystal may hop as small polarons, which are left out.", "Coordinates of k are in the reciprocal axes of the conventional cell.", "The remaining notes are on the crystal's structure and ground state.", "In our tests on oxides, the gap in r²SCAN with a U missed measured ones by 0.5 eV on average, and was about as often too wide as too narrow.", "r²SCAN+U+rVV10 can choose the wrong magnetic order, or give one to a crystal that really has none."], "caution": "Some of these results are doubtful; see the notes after them.", "values": {"electron_mass_mₑ": "over 50", "electron_masses_by_direction_mₑ": {"at 4° from a": "over 50", "at 15° from b": "over 50", "at 13° from the normal to the ab plane": "over 50"}, "electron_density_of_states_mass_mₑ": 17, "effective_density_of_conduction_states_at_300_K_per_cm3": 1.8e+21, "conduction_bottom_at": "zone-boundary point k = (0.5, 0, 0.5)", "distance_to_the_next_conduction_band_of_its_spin_eV": 0.0, "distance_to_the_conduction_bottom_of_the_other_spin_eV": 0.04, "hole_mass_mₑ": 14, "hole_masses_by_direction_mₑ": {"at 25° from a": 7.4, "at 5° from [10−1]": 14, "at 3° from the normal to the ac plane": "over 50"}, "hole_density_of_states_mass_mₑ": 11, "effective_density_of_valence_states_at_300_K_per_cm3": 8.8e+20, "valence_top_at": "zone-boundary point k = (0.5, 0.5, 0.5)", "distance_to_the_next_valence_band_of_its_spin_eV": 0.07, "distance_to_the_valence_top_of_the_other_spin_eV": 0.0}, "structure": {"cell": {"a": 5.069, "b": 9.476, "c": 12.36, "alpha": 87.48, "beta": 87.8, "gamma": 77.99}, "sites": [["N", "2i", 0.1774, 0.5159, 0.7348], ["N", "2i", 0.3504, 0.3048, 0.666], ["H", "2i", 0.0307, 0.571, 0.3851], ["H", "2i", 0.0411, 0.3297, 0.1641], ["H", "2i", 0.1619, 0.5196, 0.0462], ["H", "2i", 0.1223, 0.2384, 0.914], ["H", "2i", 0.1861, 0.3421, 0.2912], ["H", "2i", 0.2334, 0.6725, 0.0141], ["H", "2i", 0.1964, 0.1156, 0.8295], ["H", "2i", 0.2862, 0.7395, 0.2441], ["H", "2i", 0.5079, 0.8523, 0.015], ["H", "2i", 0.4636, 0.8549, 0.7291], ["H", "2i", 0.534, 0.638, 0.4892], ["H", "2i", 0.3912, 0.821, 0.9012], ["H", "2i", 0.4926, 0.5285, 0.8411], ["Co", "1a", 0, 0, 0], ["Co", "2i", 0.3438, 0.1023, 0.595], ["C", "2i", -0.0016, 0.3431, 0.2508], ["C", "2i", 0.124, 0.7843, 0.7064], ["C", "2i", 0.1429, 0.4167, 0.665], ["C", "2i", 0.42, 0.465, 0.7835], ["C", "2i", 0.5257, 0.3346, 0.7403], ["P", "2i", 0.105, 0.0445, 0.2535], ["P", "2i", 0.1871, 0.7811, 0.5591], ["O", "2i", 0.0534, 0.0727, 0.7153], ["O", "2i", 0.072, 0.2264, 0.4928], ["O", "2i", 0.0881, 0.6186, 0.0258], ["O", "2i", 0.15, 0.0635, 0.1318], ["O", "2i", 0.2164, 0.1376, 0.9062], ["O", "2i", 0.3535, 0.8279, 0.9796], ["O", "2i", 0.3267, 0.9026, 0.5222], ["O", "2i", 0.3706, 0.7781, 0.7611], ["O", "2i", 0.3705, 0.0277, 0.3107], ["O", "2i", 0.3985, 0.6323, 0.5464]], "relaxed_in": "r²SCAN+U+rVV10 (U = 2.3 eV on Co)", "starting_structure": "a measured one from the Crystallography Open Database"}, "ground_state": {"method": "r²SCAN+U+rVV10", "program": "dft", "energy_above_hull_meV_per_atom": 175, "magnetic_order": "ferrimagnetic", "kind_of_order_is_decided_in_this_method": false}, "notes_on_the_results": {"notes": ["The conduction band comes within 0.02 eV of its bottom at a point near k = (0.33, 0.5, 0.25) too.", "Electrons, whose edge lies at the zone-boundary point k = (0.5, 0, 0.5): 400 mₑ at 4° from a, 2200 at 15° from b and 4700 at 13° from the normal to the ab plane, with a harmonic mean of 950. Their band comes within 0.02 eV of that edge at a point near k = (0.33, 0.5, 0.25), where the gap counts as direct. Their density-of-states mass, that of one band with both spins which would hold as many carriers as all their valleys do, is 17.0 mₑ. At the edge's own wavevector, the next band of its spin lies 0.89 eV higher. Among the states within 0.1 eV of the edge, that vertical distance falls to zero. The other spin's edge lies about 0.04 eV higher.", "The valence band comes within 0.02 eV of its top at a point near k = (0.33, 0.5, 0.25) too.", "Holes, whose edge lies at the zone-boundary point k = (0.5, 0.5, 0.5): 7.38 mₑ at 25° from a, 14.1 at 5° from [10−1] and 92 at 3° from the normal to the ac plane, with a harmonic mean of 13.8. Their band comes within 0.02 eV of that edge at a point near k = (0.33, 0.5, 0.25), where the gap counts as direct. Their density-of-states mass, that of one band with both spins which would hold as many carriers as all their valleys do, is 10.7 mₑ. At the edge's own wavevector, the next band of its spin lies 0.18 eV lower. Among the states within 0.1 eV of the edge, that vertical distance falls to about 0.07 eV. The other spin's edge lies at about the same level.", "HSE06 puts a band edge in another valley, so the masses may differ from these.", "The remaining notes are on the crystal's structure and ground state.", "The crystal's relaxation moved far from the starting structure.", "The magnetic order is undecided, since the lowest states are too close to rank with confidence."], "on_the_method": {"known_error": "We have no test on magnets or on bands as narrow as its electrons' and holes', whose masses depend strongly on the functional and the U, and whose real carriers often hop as small polarons."}}, "run_times": {"this_property": ["r²SCAN+U+rVV10 single point with band energies, 5 runs (67 atoms, 80 k-points, spin-polarised): from 83 s (bands at 1 k-point) to 5.3 min (bands at 320 k-points) on 16 vCPUs (AMD EPYC), summing to 16 min.", "BoltzTraP2, band interpolation and Boltzmann transport (67 atoms, 15 bands, 313 irreducible k-points): 7 s on 4 vCPUs (AMD EPYC).", "Together these used 4.3 vCPU-hours."]}}